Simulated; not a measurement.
{"formula": "Tl2Ti4O9", "space_group": "C2/m", "property": "large polarons", "method": {"name": "r²SCAN, by Fröhlich's model and Feynman's solution of it, from the band masses, the Born charges and the vibrations at Γ", "program": "dft", "known_error": "In our tests on six simple semiconductors and halides, the electrons' coupling lay within 20% of the value that follows from measurements in five (listed by Devreese, arXiv:cond-mat/0004497) and was half of it in CuCl (whose measured phonon we took from memory), and holes, edges of d or f bands and compounds of Pb, Bi or Po weren't tested."}, "notes": ["Spin–orbit coupling is left out. Where an edge is made of the levels of Tl, other than s levels, it can change that carrier's mass severalfold, and the other values change with the mass.", "Masses are in electron masses, at the polar phonons' energy from each band edge, and α is the Fröhlich coupling. The model leaves out short-range forces, which can trap a carrier whatever its α.", "Here k is in the reciprocal vectors of the cell that is given.", "The remaining notes are on the crystal's structure and ground state.", "In a wide-gap oxide of Ti, V, Nb, Ta, Mo or W, the gap in r²SCAN is typically 0 to 15% below the measured edge of absorption, by our tests."], "caution": "Some of these results are doubtful; see the notes after them.", "structure": {"cell": {"a": 19.281, "b": 3.764, "c": 12.091, "beta": 106.79}, "sites": [["Tl", "4i", 0.0108, 0, 0.3211], ["Tl", "4i", 0.0836, 0, 0.086], ["Ti", "4i", 0.2545, 0, 0.8326], ["Ti", "4i", 0.2961, 0, 0.6033], ["Ti", "4i", 0.3349, 0, 0.377], ["Ti", "4i", 0.371, 0, 0.1376], ["O", "4i", 0.156, 0, 0.8561], ["O", "4i", 0.1948, 0, 0.6418], ["O", "4i", 0.2314, 0, 0.4222], ["O", "4i", 0.2672, 0, 0.2006], ["O", "4i", 0.3152, 0, 0.9727], ["O", "4i", 0.3342, 0, 0.7575], ["O", "4i", 0.372, 0, 0.5376], ["O", "4i", 0.4092, 0, 0.3177], ["O", "4i", 0.4571, 0, 0.1236]], "relaxed_in": "r²SCAN", "starting_structure": "a measured one from the Crystallography Open Database"}, "values": {"electron_frohlich_coupling": 7.18, "electron_polaron_binding_meV": null, "electron_polaron_mass_m_e": null, "hole_frohlich_coupling": 6.98, "hole_polaron_binding_meV": null, "hole_polaron_mass_m_e": null, "mean_longitudinal_polar_phonon_meV": 49}, "ground_state": {"method": "r²SCAN", "program": "dft", "energy_above_hull_meV_per_atom": 1, "magnetic_order": "none"}, "notes_on_the_results": {"notes": ["ε∞ is 5.23 and ε₀ is 37.9, and 1/ε∞ − 1/ε₀, as a mean over directions, is 0.164. The longitudinal polar modes that screen most lie between 10 and 104 meV. One mean stands for them only roughly.", "Electrons, at the zone-boundary point k = (1, 0, 0): the conductivity mass is 2.8, and α uses ⟨√m⟩² = 5.7. Summed over the polar modes, α is 7.18, and with a mean phonon of 49 meV the length √(ħ/2mω) is 3.7 Å. The polaron is bound by 408 meV, and its mass is 200. With the band's anisotropy, the coupling adds to the polaron's mass, to first order, as α = 13.16 would in a round band. By direction and band, the masses run from about 0.94 to 77 or more, so one mass stands for them only roughly. The polaron's binding and mass count as no value, since so strongly coupled a carrier may well trap itself and hop, which a large polaron's model doesn't describe.", "Holes, at a point near k = (0.96, 0.47, −0.45): the conductivity mass is 4.0, and α uses ⟨√m⟩² = 5.5. Summed over the polar modes, α is 6.98, and with a mean phonon of 49 meV the length √(ħ/2mω) is 3.8 Å. The polaron is bound by 400 meV, and its mass is 140. With the band's anisotropy, the coupling adds to the polaron's mass, to first order, as α = 11.00 would in a round band. By direction and band, the masses run from about 1.2 to 22 or more, so one mass stands for them only roughly. The polaron's binding and mass count as no value, since so strongly coupled a carrier may well trap itself and hop, which a large polaron's model doesn't describe. Another valley at a point near k = (0.34, 0, −0.48), 0.14 eV further from the gap, is left out.", "Each band within 0.12 eV of an edge is calculated out to 0.4 Å⁻¹ from it, and interpolated smoothly between the calculated directions. The conductivity mass is from the carriers' mean squared speed in those bands, by Boltzmann's weights. Their kT is set to two fifths of the phonons' energy, so that a parabolic band's current would be carried at that energy.", "For the coupling and the range of masses, a band is taken as a parabola in each direction, which understates α and the polaron's mass where it flattens further out. Where it doesn't reach the phonons' energy, the parabola is fitted where it comes nearest to that, and is rough. In the coupling, a split-off band counts by its Boltzmann factor at 300 K, or is left out if it's over 0.04 eV away and flat in some direction. A polaron's mass is the conductivity mass times the factor that Feynman's whole solution gives for the ellipsoid that best fits its band.", "The lowest vibration at Γ, at 10i cm⁻¹, is too near zero to tell whether the crystal would distort."]}, "run_times": {"this_property": ["r²SCAN DFPT Γ-point phonons, permittivity and Born charges with their ground state (30 atoms, 24 k-points, further k-points of its own for the field's response): 18 min on 4 vCPUs (AMD EPYC 7R43).", "r²SCAN DFPT Γ-point phonons with their ground state (30 atoms, 120 k-points): 3.3 min on 16 vCPUs (AMD EPYC).", "r²SCAN single point with band energies, 4 runs (30 atoms, 24 k-points): from 7 s (bands at 11 k-points) to 44 s (bands at 393 k-points) on 16 vCPUs (AMD EPYC), summing to 76 s.", "r²SCAN single point with band energies, 2 runs (30 atoms, 24 k-points, bands at 1 k-point): 10 to 11 s each on 4 vCPUs (AMD EPYC).", "Together these used 2.4 vCPU-hours."]}}